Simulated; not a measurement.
{"formula": "CsPd2Bi2", "space_group": "C2/m", "property": "relaxed structure and formation energy", "method": {"name": "r²SCAN+rVV10", "program": "dft"}, "notes": ["A learned potential took the relaxation's first steps, and DFT finished it. No distortion of lower symmetry was looked for, except any that an order of spins or orbitals brings, so the crystal may be unstable against one.", "The values with spin–orbit coupling rest on a further run, with no atom moved. All the others leave it out. In our tests on four compounds of Pb, formation energies lay 0.12 eV per atom below measured enthalpies on average without the coupling, and 0.03 below with it.", "The hull is built from a list of measured and predicted phases of these elements, in the same method. Most of those were relaxed by a learned potential and then loosely by DFT, which in a few left the potential's cell as it was.", "In our tests the cohesive energies of 22 transition metals missed by 0.4 eV per atom on average, and a compound carries its elements' errors in proportion.", "Without spin–orbit coupling, which lowers free atoms of Tl, Pb, Bi and Po, the cohesive energy is too high.", "The states at the Fermi level are averaged over about 0.1 eV.", "The formation energy is relative to bcc Cs, fcc Pd (ferromagnetic in r²SCAN+rVV10, unlike the real metal; the moments lower that metal by about 10 meV per Pd atom) and rhombohedral Bi."], "structure": {"cell": {"a": 6.389, "b": 7.339, "c": 6.997, "beta": 111.22}, "sites": [["Cs", "2a", 0, 0, 0], ["Pd", "4h", 0, 0.1979, 0.5], ["Bi", "4i", 0.3783, 0, 0.6692]], "relaxed_in": "r²SCAN+rVV10", "before_relaxation": {"source": "a calculated one from the Alexandria database", "space_group": "C2/m", "cell": {"a": 6.54, "b": 7.471, "c": 7.188, "beta": 111.58}, "sites": [["Cs", "2a", 0, 0, 0], ["Pd", "4h", 0, 0.1986, 0.5], ["Bi", "4i", 0.3746, 0, 0.6622]]}}, "values": {"formation_energy_eV_per_atom": -0.381, "energy_above_hull_meV_per_atom": 18, "cohesive_energy_eV_per_atom": 3.33, "band_gap_eV": 0.0, "states_at_fermi_level_per_eV_per_atom": 0.33, "unenhanced_sommerfeld_coefficient_mJ_per_K2_per_mol_of_atoms": 0.77, "density_g_per_cm3": 8.29, "volume_Å3_per_atom": 30.58, "magnetic_order": "none", "formation_energy_with_spin_orbit_eV_per_atom": -0.348, "band_gap_with_spin_orbit_eV": 0.0, "states_at_fermi_level_with_spin_orbit_per_eV_per_atom": 0.36, "dimensions_of_bonding": 3, "is_polar": false, "nearest_neighbours_Å": {"Pd–Bi": 2.7, "Cs–Pd": 3.79}, "neighbours": {"Cs": "4 Pd at 3.79 Å and 8 Bi (2 at 3.81, 2 at 3.90 and 4 at 4.26 Å) [2 more Bi at 4.42 Å]", "Pd": "4 Bi (2 at 2.70 and 2 at 2.75 Å), 3 Pd (1 at 2.90 and 2 at 3.28 Å) and 2 Cs at 3.79 Å", "Bi": "4 Pd (2 at 2.70 and 2 at 2.75 Å), 1 Bi at 3.27 Å and 4 Cs (1 at 3.81, 1 at 3.90 and 2 at 4.26 Å) [1 more Cs at 4.42 Å]"}, "lowest_mixture_of_other_formulas": [{"formula": "Cs2PdBi2", "space_group": "Cmcm", "share_of_atoms": 0.5, "formation_energy_eV_per_atom": -0.508, "structure_is_from": "the Materials Project"}, {"formula": "PdBi", "space_group": "P6_3/mmc", "share_of_atoms": 0.267, "formation_energy_eV_per_atom": -0.306, "structure_is_from": "the Materials Project"}, {"formula": "Pd5Bi2", "space_group": "C2/m", "share_of_atoms": 0.233, "formation_energy_eV_per_atom": -0.272, "structure_is_from": "the Materials Project"}], "energy_above_that_mixture_meV_per_atom": 18}, "notes_on_the_results": {"notes": ["Another structure of this formula, one built by analogy with a form of CsPt₂Bi₂, in space group C2/m too but with its atoms arranged differently, lies 10 meV per atom above the crystal.", "The relaxed crystal is itself among the listed phases, one from Alexandria.", "No lower state came from starting with parallel spins."], "on_the_method": {"known_error": "On compounds with a large volume per atom in our tests, it missed measured formation enthalpies by 0.06 eV per atom and volumes by 1.7% on average. Its competing phases and elements may have used any of our builds. Put on one zero, their energies agreed within 0.13 meV per atom in nine of ten, but about one magnetic run in fifty ended in another state."}}, "run_times": {"relaxation_and_ground_state": ["The learned potential PET-MAD, first guess at the structure, which DFT may not use (5 atoms): 9 s on 4 vCPUs (Intel Xeon).", "r²SCAN+rVV10 single point, 4 runs (5 atoms): from 19 s (63 k-points, spin-polarised) to 29 s (245 k-points, spin-polarised, light settings) on 4 vCPUs (Intel Xeon), summing to 96 s.", "r²SCAN+rVV10 single point (5 atoms, 700 k-points): 6 s on 16 vCPUs (AMD EPYC).", "r²SCAN+rVV10 relaxation, 2 runs (5 atoms): 7 s (256 k-points, 6 steps) and 10 s (700 k-points, 5 steps) on 16 vCPUs (AMD EPYC).", "r²SCAN+rVV10 single point with band energies (5 atoms, 288 k-points, bands at 398 k-points): 7 s on 16 vCPUs (AMD EPYC).", "r²SCAN+rVV10 single point with density of states (5 atoms, 144 k-points, 1,152-point k-mesh for the density of states): 5 s on 16 vCPUs (AMD EPYC).", "r²SCAN+rVV10+SOC single point with density of states (5 atoms, 144 k-points, 1,152-point k-mesh for the density of states): 23 s on 16 vCPUs (Intel Xeon).", "Together these used 22 vCPU-minutes."]}}